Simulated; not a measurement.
{"formula": "CaY2S4", "space_group": "Pnma", "property": "relaxed structure and formation energy", "method": {"name": "r²SCAN", "program": "dft", "known_error": "On compounds other than oxides and halides in our tests, it missed measured formation enthalpies by 0.06 eV per atom and volumes by 1.6% on average. Its competing phases and elements may have used any of our builds. Put on one zero, their energies agreed within 0.13 meV per atom in nine of ten, but about one magnetic run in fifty ended in another state."}, "notes": ["A learned potential took the relaxation's first steps, and DFT finished it. No distortion of lower symmetry was looked for, except any that an order of spins or orbitals brings, so the crystal may be unstable against one.", "The hull is built from a list of measured and predicted phases of these elements, in the same method. Most of those were relaxed by a learned potential and then loosely by DFT, which in a few left the potential's cell as it was.", "In our tests the cohesive energies of 22 transition metals missed by 0.4 eV per atom on average, and a compound carries its elements' errors in proportion.", "A label such as Y1 counts that element's sites, in the structure's order.", "A crystal with this formula and space group has been made, but this one began from another, predicted structure, and needn't have the same arrangement of atoms.", "The formation energy is relative to fcc Ca, hcp Y (ferromagnetic in r²SCAN, unlike the real metal; the moments lower that metal by about 40 meV per Y atom) and orthorhombic S₈.", "The gap in r²SCAN is typically 20 to 30% too narrow, by our tests."], "values": {"formation_energy_eV_per_atom": -2.402, "energy_above_hull_meV_per_atom": 22, "cohesive_energy_eV_per_atom": 5.57, "band_gap_eV": 2.17, "gap_is_direct": true, "least_direct_gap_eV": 2.17, "density_g_per_cm3": 3.46, "volume_Å3_per_atom": 23.71, "magnetic_order": "none", "dimensions_of_bonding": 3, "is_polar": false, "nearest_neighbours_Å": {"Y–S": 2.65, "Ca–S": 2.98}, "neighbours": {"Ca": "8 S (7 at 2.98 to 3.09 and 1 at 3.50 Å)", "Y1 and Y2": "6 S at 2.65 to 2.77 Å [YS₆ octahedron, angles 82 to 106°]", "S1": "3 Y (1 at 2.71 and 2 at 2.75 Å) and 2 Ca at 3.01 Å", "S2 and S3": "3 Y at 2.76 to 2.77 Å and 2 Ca at 2.98 to 3.00 Å", "S4": "3 Y (2 at 2.65 and 1 at 2.67 Å) and 2 Ca at 3.09 and 3.50 Å"}, "shortest_distances_of_other_pairs_Å": {"Ca–Y": 3.84, "Ca–Ca": 3.93, "Y–Y": 3.93}, "lowest_mixture_of_other_formulas": [{"formula": "Y2S3", "space_group": "Ia-3", "share_of_atoms": 0.714, "formation_energy_eV_per_atom": -2.408, "structure_is_by_analogy": true}, {"formula": "CaS", "space_group": "Fm-3m", "share_of_atoms": 0.286, "formation_energy_eV_per_atom": -2.461, "structure_is_from": "the Materials Project"}], "energy_above_that_mixture_meV_per_atom": 21}, "measured": ["Measured: density 3.48 g/cm³ (Yb3S4 type, low-temperature modification, X-ray)."], "structure": {"cell": {"a": 11.997, "b": 3.927, "c": 14.092}, "sites": [["Ca", "4c", 0.247, 0.25, 0.1633], ["Y", "4c", 0.0626, 0.25, 0.3861], ["Y", "4c", 0.0887, 0.25, 0.9024], ["S", "4c", 0.092, 0.25, 0.5771], ["S", "4c", 0.2972, 0.25, 0.8176], ["S", "4c", 0.3696, 0.25, 0.5363], ["S", "4c", 0.4624, 0.25, 0.2834]], "relaxed_in": "r²SCAN", "before_relaxation": {"source": "a calculated one from the Alexandria database", "space_group": "Pnma", "cell": {"a": 12.046, "b": 3.938, "c": 14.134}, "sites": [["Ca", "4c", 0.2474, 0.25, 0.1639], ["Y", "4c", 0.062, 0.25, 0.3861], ["Y", "4c", 0.0894, 0.25, 0.9028], ["S", "4c", 0.0924, 0.25, 0.5769], ["S", "4c", 0.298, 0.25, 0.8174], ["S", "4c", 0.3698, 0.25, 0.5371], ["S", "4c", 0.4603, 0.25, 0.2831]]}}, "notes_on_the_results": {"notes": ["Through its 8 S, Ca shares faces with 2 Ca and 2 Y, edges with 5 Y, and corners with 2 Ca and 8 Y. Through its 6 S, Y1 shares faces with 2 Ca, edges with 4 Y, and corners with 6 Ca and 4 Y (Y–S–Y 114 to 132°). Through its 6 S, Y2 shares edges with 5 Ca and 4 Y, and corners with 2 Ca and 4 Y (Y–S–Y 114 to 132°).", "The crystal lies 22 meV per atom above another structure of this formula, one from the Materials Project in space group Pnma too but with its atoms arranged differently. That structure has a formation energy of −2.424 eV per atom and 23.8 Å³ per atom, and is listed with 28 atoms in its primitive cell. On its own mesh of k-points, that structure's gap is 1.9 eV in r²SCAN.", "The Y₂S₃ in the mixture lies 9 meV per atom below a measured form, which is in space group P2_1/m (COD 4030479).", "No moments survive from a start with parallel spins.", "The band gap is direct, at Γ."]}, "run_times": {"relaxation_and_ground_state": ["The learned potential PET-MAD, first guess at the structure, which DFT may not use (28 atoms): 17 s on 4 vCPUs (AMD EPYC).", "r²SCAN single point (28 atoms, 20 k-points, spin-polarised): 39 s on 4 vCPUs (AMD EPYC).", "r²SCAN single point (28 atoms, 56 k-points): 12 s on 16 vCPUs (AMD EPYC).", "r²SCAN relaxation (28 atoms, 20 k-points, 7 steps): 17 s on 16 vCPUs (AMD EPYC).", "r²SCAN single point with band energies (28 atoms, 20 k-points, bands at 64 k-points): 30 s on 16 vCPUs (AMD EPYC).", "r²SCAN single point with band energies (28 atoms, 20 k-points, bands at 5 k-points): 23 s on 4 vCPUs (AMD EPYC).", "Together these used 21 vCPU-minutes."]}}